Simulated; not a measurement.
{"formula": "Sr3Zn6Sn5", "space_group": "Pmmn", "property": "electric field gradients and quadrupole couplings", "method": {"name": "r²SCAN", "program": "dft", "known_error": "In our tests on 74 crystals, 83 quadrupole couplings of various elements lay typically 10% from the measured ones, and within 25% four times in five, though small ones can be far off."}, "notes": ["The gradients are for atoms at rest. Vzz is the tensor's principal value of largest size. A coupling is the size of eQVzz/h, for the isotope's tabulated quadrupole moment Q (Stone, IAEA, INDC(NDS)-0833, 2021). A site's number counts its element's sites in the structure's order.", "Spin–orbit coupling is left out, which can move the gradients at and beside Sn. In our tests it moved some heavy elements' by next to nothing, and Bi's in Bi₂Se₃ by over half."], "caution": "Some of these results are doubtful; see the notes after them.", "structure": {"origin_choice": 2, "cell": {"a": 4.456, "b": 13.315, "c": 11.489}, "sites": [["Sr", "2a", 0.25, 0.25, 0.2427], ["Sr", "4e", 0.25, 0.5856, 0.2536], ["Zn", "2b", 0.25, 0.75, -0.0028], ["Zn", "2b", 0.25, 0.75, 0.5142], ["Zn", "4e", 0.25, 0.0873, 1.0013], ["Zn", "4e", 0.25, 0.5796, 0.6272], ["Sn", "2a", 0.25, 0.25, 0.8593], ["Sn", "4e", 0.25, 0.1098, 0.513], ["Sn", "4e", 0.25, 0.58, 0.8612]], "relaxed_in": "r²SCAN", "starting_structure": "a calculated one from the Alexandria database"}, "values": {"sites": {"Sr1": {"Vzz_1e21_V_per_m2": 1.72, "asymmetry": 0.46, "isotope": "87Sr", "quadrupole_coupling_size_MHz": 12.7, "highest_NQR_line_MHz": 2.07}, "Sr2": {"Vzz_1e21_V_per_m2": 1.91, "asymmetry": 0.67, "isotope": "87Sr", "quadrupole_coupling_size_MHz": 14.1, "highest_NQR_line_MHz": 2.26}, "Zn1": {"Vzz_1e21_V_per_m2": -1.85, "asymmetry": 0.62, "Vzz_axis": "along c", "isotope": "67Zn", "quadrupole_coupling_size_MHz": 5.45, "highest_NQR_line_MHz": 1.53}, "Zn2": {"Vzz_1e21_V_per_m2": 2.29, "asymmetry": 0.74, "Vzz_axis": "along c", "isotope": "67Zn", "quadrupole_coupling_size_MHz": 6.75, "highest_NQR_line_MHz": 1.87}, "Zn3": {"Vzz_1e21_V_per_m2": -2.32, "asymmetry": 0.35, "Vzz_axis": "at 40° to its shortest bond (to Sn)", "isotope": "67Zn", "quadrupole_coupling_size_MHz": 6.85, "highest_NQR_line_MHz": 2.01}, "Zn4": {"Vzz_1e21_V_per_m2": -1.24, "asymmetry": 0.97, "Vzz_axis": "towards a neighbouring Sn", "isotope": "67Zn", "quadrupole_coupling_size_MHz": 3.65, "highest_NQR_line_MHz": 0.969}, "Sn1": {"Vzz_1e21_V_per_m2": 2.53, "asymmetry": 0.38}, "Sn2": {"Vzz_1e21_V_per_m2": -16.0, "asymmetry": 0.68}, "Sn3": {"Vzz_1e21_V_per_m2": 1.91, "asymmetry": 0.56}}}, "ground_state": {"method": "r²SCAN", "program": "dft", "energy_above_hull_meV_per_atom": 54, "magnetic_order": "none"}, "notes_on_the_results": {"notes": ["At Zn2, a coarser mesh of k-points changes the gradient by 15%.", "At Zn4, a coarser mesh of k-points changes the gradient by 6%.", "At Sr1, Sr2, Sn1, Sn2 and Sn3, a coarser mesh of k-points may change the gradient by up to a quarter, or by 0.04 × 10²¹ V/m² where it is small.", "Where the asymmetry is near 1, Vzz's sign and axis say little.", "The remaining notes are on the crystal's structure and ground state.", "The crystal's relaxation moved far from the starting structure."]}, "run_times": {"this_property": ["r²SCAN single point with electric field gradients, 2 runs (28 atoms): 16 s (84 k-points) and 69 s (162 k-points) on 16 vCPUs."]}}